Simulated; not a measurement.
{"formula": "Sr2Mg2Ni15", "space_group": "R-3m", "property": "orbital make-up of the electronic states", "method": {"name": "r²SCAN, with Löwdin's projections of the states", "program": "our DFT code", "known_error": "In our tests on 61 crystals, our DFT code and VASP agreed within 0.05 eV on a centre and 1 point on a share nine times in ten, but another choice of orbitals often changes a share by 10 to 60% of itself, and typically moves a centre by 0.1 eV, or by 0.3 for an early metal's d and 0.7 for a metal's p."}, "notes": ["Our DFT code projects the states on free atoms' orbitals, made orthogonal by Löwdin's method, and our own script averages over energy, so counts and shares are approximate.", "A shell's centre is the mean energy of the middle 80% of its filled states, over all its element's atoms, and its marks are the means around their 10% and 90% points. Its count includes its share of the bonds, so a formally empty shell has one too.", "Energies are from the Fermi level, and states are counted down to −12 eV. A shell may have gaps between its marks, so its centre is a mean and needn't be a level. Weight in a distant band can pull a mark far out, and the centre too.", "Densities of states are of both spins, and are converged to about 5%, except beside narrow peaks and in dips. Those at the Fermi level are averaged over about 0.1 eV, so beside a steep edge they take in its tail.", "The rest of the states lies in shells that aren't named, such as most elements' outer s, or in no orbital, as between the atoms. Most metals' empty p shells aren't projected on, so their neighbours' counts and shares take in part of that weight.", "The empty d shell of Sr is projected on for the shares, and not for the counts.", "The d shell of Sr is wide enough to take in part of the neighbours' states, so its weight at the Fermi level can be too high.", "The remaining notes are on the crystal's structure and ground state.", "r²SCAN can give a metal moments that are too large, or that the real one lacks, and can choose the wrong order."], "structure": {"cell": {"a": 8.486, "c": 12.206}, "sites": [["Sr", "6c", 0, 0, 0.3522], ["Mg", "6c", 0, 0, 0.1046], ["Ni", "9d", 0.5, 0, 0.5], ["Ni", "18f", 0.2911, 0, 0], ["Ni", "18h", 0.1644, 0.8356, 0.1766]], "relaxed_in": "r²SCAN", "starting_structure": "a calculated one from the Alexandria database"}, "values": {"filled_shells": {"Ni 3d": {"electrons_per_atom": 8.9, "centre_eV": -1.91, "lower_mark_eV": -3.5, "upper_mark_eV": -0.6}}, "states_at_the_fermi_level_per_eV_per_atom": 0.96, "mean_states_per_eV_per_atom_in_ranges_from_the_fermi_level": {"−1.5 to 0 eV": 1.96, "−0.3 to 0 eV": 1.07, "0 to 0.3 eV": 0.81, "0 to 1.5 eV": 0.54}, "shares_at_the_fermi_level_percent": {"Ni 3d": 87, "Sr 4d": 2, "the rest": 11}, "states_at_the_fermi_level_per_eV_per_atom_of_its_element": {"Sr 4d": 0.2, "Ni 3d": 1.05}}, "ground_state": {"method": "r²SCAN", "program": "our DFT code", "energy_above_hull_meV_per_atom": 56, "magnetic_order": "ferromagnetic"}, "notes_on_the_results": {"notes": ["Within 1.5 eV of the Fermi level the density of states, per eV and atom and averaged over about 0.1 eV, is highest (2.65) at −0.95 eV. Within 1.5 eV of the Fermi level it is lowest (0.34) at +1.05 eV."]}, "run_times": {"this_property": ["Our DFT code, r²SCAN single point with density of states, 2 runs (19 atoms, 6×6×6 k-mesh, 11×11×11 k-mesh for the density of states, spin-polarised): 3.0 to 3.2 min each on 16 vCPUs (Intel Xeon).", "Of these, the runs added for the analysis of the shells (methods run: r²SCAN) used 47 vCPU-minutes.", "Of these, the runs added for the analysis of the Fermi level (methods run: r²SCAN) used 52 vCPU-minutes.", "A calculation may also rest on runs that weren't added for it."]}}